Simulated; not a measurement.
{"property": "XPS core-level shifts at a defect", "host": "4H-SiC", "formula": "SiC", "space_group": "P6_3mc", "defect": "an interstitial C next to an interstitial O", "symbol": "C_i–O_i(-2)", "charge": -2, "series": ["Core-level shifts of O in 4H-SiC", "Core-level shifts of the host's atoms around an interstitial guest next to an interstitial C in 4H-SiC"], "method": "Every value is calculated by DFT, and not measured, in the plane-wave PAW program VASP 6.6.1. The cell has 160 sites, on a lattice from r²SCAN in our DFT code, with one mean-value k-point, a cutoff of 410 eV and the PAW files C, O and Si_GW. The start is the lowest state of this charge in an earlier search of many sites, shapes and spins, in r²SCAN and HSE06. Its relaxation is in the meta-GGA r²SCAN, as a closed shell. That state's bonds, charges and core levels are used to choose at most three atoms, within 5.5 Å of the defect. On that structure, r²SCAN, the screened hybrid HSE06 and the GGA PBEsol give each one's binding energy as the difference of two total energies (ΔSCF), without and with a whole core hole. Its electron leaves the cell, the valence electrons relax, and the atoms and the other core electrons are held. The hole has no spin, and there is no spin–orbit coupling. Such an energy holds a constant of the PAW file, so only its shift is given, from a reference in the same supercell. Our own code aligns each cell with the perfect one by its far atoms' core levels, and takes out the potential of a charged defect's images, as Kumagai and Oba's point charges (Phys. Rev. B 89, 195205) in the crystal's calculated static permittivity. Bader charges are from critic2, with the smooth valence density summed in the whole density's basins, so they can differ from all-electron ones. The warm-ups start from neutral atoms' density, which in a charged cell draws a harmless warning from VASP's mixer (BRMIX).", "definitions": "A positive shift is to a higher binding energy. It's that between two peaks of one sample, with one Fermi level, in the limit of few defects. A defect that moves the Fermi level also moves all the peaks together, which isn't counted. A charged defect's own potential is counted, with no screening by free carriers or by a nearby defect of the other sign. The initial-state part is from the Kohn–Sham core level in the ground state, and the screening part is the rest, which is negative where the electrons screen the hole better than at the reference. The final state is the one that an SCF with a closed shell reached, and there are no satellites, widths or intensities. Few atoms lie beside a dilute defect, so a shift doesn't show that its peak could be seen. A small v is a vacancy.", "lab_check": "This method missed its lab check, whose mark was a mean miss of 25%. On 36 shifts of a host's atom with one or two known bonds changed, r²SCAN's mean miss was 0.63 eV, or 56% of the measured shifts' mean size (59% in HSE06 and 52% in PBEsol). Of the 34 that were measured at 0.3 eV or more, it gave 33 the right sign and 1 almost no shift, but it gave the smaller shift of Si–H in silicon the wrong sign. All are lines of O, C, Si, Ge or As, so no metal's line was checked, and none was measured at a lone defect in a bulk crystal. They are of the same bond at a surface, at an interface or in a film, where its strain, screening and charge differ. Our shift was too large in 13 of the 14 where our defect was charged (mostly O–H), and too small in 15 of the 22 where it was neutral. On 6 shifts between two forms of a guest, mostly in heavily doped or implanted samples, r²SCAN's mean miss was 2.55 eV (89%), with every sign right. Most of that miss is from two shifts in SiO₂ between forms of opposite charge, which it made about 2.5 times too large.", "known_error": "In our tests in r²SCAN, a cell about twice as large moved 35 shifts at 16 charged defects by a mean 0.02 eV (1.5% of their mean size) and at most 0.08, and 12 shifts at 6 neutral ones by a mean 0.04 eV (6%) and at most 0.15, at a deep defect in silicon. A cutoff of 600 eV with harder PAW files for the light elements moved 20 shifts by a mean 0.01 eV (0.7%). Like atoms' core levels in the perfect cells differ by up to 0.04 eV, and mostly by under 0.01, so a shift of under 0.1 eV means little. Searching 61 defects again, with three times the random moves, found a lower state at 7 of their 183 stable charges (4%).", "notes": ["In our tests on a few gas molecules, the frozen core of this PAW file for Si made Si 2p shifts about 10% larger than all-electron ΔSCF's in PySCF with bonds to F or Cl, and about 20% with bonds to O."], "lines": [{"line": "O 1s", "atom": "O2", "which": "the defect's own O", "neighbours_in_r²SCAN": "1 C at 1.44 Å and 3 Si at 1.86 to 2.01 Å", "Bader_charge_in_r²SCAN_e": -1.49, "against": "the line of O_C(+2) in the same crystal", "shift_eV": {"r²SCAN": -3.83, "HSE06": -3.84, "PBEsol": -3.46}, "agreement_between_methods": "The three methods agree on the sign. They span 0.38 eV, or 10% of their mean size.", "parts_in_r²SCAN_eV": {"initial_state": -4.38, "screening": 0.55}, "alignment_and_images_included_in_r²SCAN_eV": -1.24, "reference_sites_in_r²SCAN": [{"neighbours": "4 Si at 2.00 to 2.02 Å", "Bader_charge_e": -1.66}]}, {"line": "C 1s", "atom": "C1", "which": "part of the defect itself, on no site of C's own or sharing one", "neighbours_in_r²SCAN": "1 O at 1.44 Å, 1 C at 1.47 Å and 2 Si at 1.74 to 1.88 Å", "Bader_charge_in_r²SCAN_e": -0.89, "against": "the mean line of C's sites in the perfect crystal", "shift_eV": {"r²SCAN": -0.07, "HSE06": -0.13, "PBEsol": 0.01}, "agreement_between_methods": "The three methods don't settle the sign, as at least one is within 0.1 eV of zero. They span 0.14 eV.", "parts_in_r²SCAN_eV": {"initial_state": -0.21, "screening": 0.14}, "alignment_and_images_included_in_r²SCAN_eV": -0.57, "reference_sites_in_r²SCAN": [{"share": 0.5, "neighbours": "4 Si at 1.88 to 1.90 Å", "Bader_charge_e": -2.73, "shift_from_the_mean_eV": -0.03}, {"share": 0.5, "neighbours": "4 Si at 1.89 Å", "Bader_charge_e": -2.73, "shift_from_the_mean_eV": 0.03}]}, {"line": "Si 2p", "atom": "Si6", "which": "the Si whose bonds the defect changes most, or one of several such, which is on or near a site of its own, 1.9 Å from the nearest part of the defect", "neighbours_in_r²SCAN": "1 O at 1.86 Å and 5 C at 1.86 to 2.36 Å", "Bader_charge_in_r²SCAN_e": 2.79, "against": "the line of Si on the same kind of site in the perfect crystal", "shift_eV": {"r²SCAN": -1.03, "HSE06": -1.05, "PBEsol": -1.0}, "shift_from_the_mean_line_of_all_its_sites_eV": {"r²SCAN": -1.01, "HSE06": -1.03, "PBEsol": -0.98}, "agreement_between_methods": "The three methods agree on the sign. They span 0.05 eV, or 5% of their mean size.", "parts_in_r²SCAN_eV": {"initial_state": -0.93, "screening": -0.1}, "alignment_and_images_included_in_r²SCAN_eV": -0.55, "reference_sites_in_r²SCAN": [{"share": 0.5, "neighbours": "4 C at 1.88 to 1.89 Å", "Bader_charge_e": 2.74, "shift_from_the_mean_eV": -0.02}, {"is_this_atom's": true, "share": 0.5, "neighbours": "4 C at 1.89 to 1.90 Å", "Bader_charge_e": 2.73, "shift_from_the_mean_eV": 0.02}]}], "structure_in_r²SCAN": {"shape": "One O lies between the sites, with 1 C at 1.44 Å and 3 Si at 1.86 to 2.01 Å. One C lies 0.96 Å from a 4-fold site of C, with 1 O at 1.44 Å, 1 C at 1.47 Å and 2 Si at 1.74 to 1.88 Å. Those two atoms are 1.44 Å apart. Of the host's other atoms, these have drawn apart: Si–C from 1.88 to 2.86 Å. The site of C that holds C and C is of kind 1 of 2, which has 4 Si at 1.88 to 1.90 Å in the perfect crystal.", "largest_force_eV_per_Å": 0.03, "triplet_above_the_closed_shell_at_this_structure_and_k_point_eV": 1.48, "nearest_and_most_shifted_atoms": {"columns": "atom, x, y and z (Å from the defect's middle), Bader charge (e), and initial-state shift (eV; C 1s, O 1s and Si 2p) from its own site in the perfect crystal, or for one of the defect's own atoms from its reference", "rows": ["C1 -0.067 0.346 0.628 -0.89 -0.21", "O2 0.067 -0.346 -0.627 -1.49 -4.38", "C3 0.557 1.635 0.280 -1.96 -1.80", "Si4 -1.685 0.128 1.220 +2.73 -1.46", "Si5 -1.333 -1.318 -1.366 +2.77 -0.67", "Si6 0.230 1.283 -1.521 +2.79 -0.93", "Si7 1.747 0.363 1.109 +2.78 -0.92", "Si8 1.645 -1.342 -1.381 +2.76 -0.75", "C9 -1.464 0.463 -2.151 -2.68 -1.23", "C10 -1.560 -1.609 0.521 -2.68 -1.28", "C11 1.812 -1.476 0.499 -2.67 -1.28", "C12 1.785 0.407 -2.177 -2.73 -1.30", "C13 0.146 -2.308 -2.088 -2.70 -1.03", "Si14 0.155 -2.267 1.091 +2.70 -0.65", "C15 -1.469 0.350 3.053 -2.76 -0.63", "Si16 0.206 3.157 1.084 +2.76 -1.23", "Si17 -3.033 -2.406 1.116 +2.77 -1.04"]}, "references": {"O_C(+2)": "One O lies on a 4-fold site of C, with 4 Si at 2.00 to 2.02 Å. The site of C that holds O is of kind 1 of 2, which has 4 Si at 1.88 to 1.90 Å in the perfect crystal."}, "primitive_cell_Å": ["3.0779 0.0000 0.0000", "-1.5390 2.6655 0.0000", "0.0000 0.0000 10.0772"], "supercell_matrix": [[0, 4, 0], [2, -1, -1], [-5, -2, 0]], "nearest_image_Å": 12.3}, "run_times": ["r²SCAN relaxation in VASP, with core levels and a triplet's single point, 2 runs (160 to 162 atoms): 571 to 726 s each on 16 vCPUs (Intel Xeon).", "r²SCAN relaxation of the perfect cell in VASP, with core levels and Bader charges (160 atoms): 369 s on 16 vCPUs (AMD EPYC).", "r²SCAN single point in VASP, and its Bader charges in critic2, 3 runs (160 to 162 atoms): 169 to 310 s each on 16 vCPUs (AMD EPYC).", "r²SCAN single points without a core hole and with each, in VASP, from a semilocal warm-up, 4 runs (160 to 162 atoms): 379 to 771 s each on 16 vCPUs (AMD EPYC).", "HSE06 single point without a core hole, in VASP, from a semilocal warm-up, 3 runs (160 to 162 atoms): 426 to 713 s each on 16 vCPUs (AMD EPYC).", "HSE06 single point with a core hole, in VASP, from a semilocal warm-up, 8 runs (160 to 162 atoms): 397 to 811 s each on 16 vCPUs (AMD EPYC).", "PBEsol single points without a core hole and with each, in VASP, from a semilocal warm-up, 4 runs (160 to 162 atoms): 113 to 448 s each on 16 vCPUs (AMD EPYC).", "PBEsol single point without a core hole, in VASP, from a semilocal warm-up (160 atoms): 72 s on 16 vCPUs (AMD EPYC)."]}